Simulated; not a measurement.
{"formula": "Y8Pd2Ag", "space_group": "C2/m", "property": "Bader charges", "method": {"name": "r²SCAN, with Bader's analysis of the density", "program": "our DFT code", "known_error": "In our tests on over 100 crystals, our DFT code's and VASP's mean charges of an element differed by 0.01 e in the median, and by about 0.3 e at most, in perchlorates, where our DFT code's match a calculation with all the electrons."}, "notes": ["Sites are numbered by element in the order of the structure's list, and are given only where an element's atoms differ by 0.05 e or more.", "A Bader charge is not an oxidation state: in a salt it's usually smaller, and in an alloy it also counts how the atoms share the space.", "Our own script averages the atoms' charges, and gives any maximum of the density on a bond between two like atoms of a non-metal or metalloid to those atoms.", "Electrons between the atoms, as in an electride, count as an atom's unless the density has a maximum there."], "caution": "The crystal's structure or ground state is in some doubt; see the notes after the results.", "structure": {"cell": {"a": 17.866, "b": 5.147, "c": 6.836, "beta": 106.87}, "sites": [["Y", "4i", 0.0926, 0, 0.464], ["Y", "4i", 0.1729, 0, 0.9856], ["Y", "4i", 0.299, 0, 0.6691], ["Y", "4i", 0.4652, 0, 0.2169], ["Pd", "4i", 0.3183, 0, 0.2758], ["Ag", "2a", 0, 0, 0]], "relaxed_in": "r²SCAN", "starting_structure": "a calculated one from the Alexandria database"}, "values": {"mean_charges_e": {"Y": 1.06, "Pd": -2.96, "Ag": -2.6}, "charges_of_unlike_sites_e": {"Y1": 0.76, "Y2": 1.32, "Y3": 1.04, "Y4": 1.14}, "mean_basin_volumes_Å3": {"Y": 22.4, "Pd": 39.6, "Ag": 42.1}}, "ground_state": {"method": "r²SCAN", "program": "our DFT code", "energy_above_hull_meV_per_atom": 52, "magnetic_order": "ferromagnetic"}, "notes_on_the_results": {"notes": ["The remaining notes are on the crystal's structure and ground state.", "DFT often gives a metal weak moments that the real one lacks, so this one's may not be real."]}, "run_times": {"this_property": ["Our DFT code, r²SCAN single point with Bader charges (11 atoms, 320 k-points, spin-polarised): 76 s on 16 vCPUs (AMD EPYC)."]}}